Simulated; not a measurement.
{"formula": "Pb2HgO2(SO4)", "space_group": "C2", "property": "relaxed structure and formation energy", "method": {"name": "r²SCAN", "program": "dft", "known_error": "On oxides and halides in our tests, it missed measured formation enthalpies by 0.07 eV per atom and volumes by 1% on average. Its competing phases and elements may have used any of our builds. Put on one zero, their energies agreed within 0.13 meV per atom in nine of ten, but about one magnetic run in fifty ended in another state."}, "notes": ["The values with spin–orbit coupling rest on a further run, with no atom moved. All the others leave it out. In our tests on four compounds of Pb, formation energies lay 0.12 eV per atom below measured enthalpies on average without the coupling, and 0.03 below with it.", "The hull is built from a list of measured and predicted phases of these elements, in the same method. Most of those were relaxed by a learned potential and then loosely by DFT, which in a few left the potential's cell as it was.", "Without spin–orbit coupling, which lowers free atoms of Tl, Pb, Bi and Po, the cohesive energy is too high.", "A label such as O1 counts that element's sites, in the structure's order.", "The gap in r²SCAN is typically 20 to 30% too narrow, by our tests.", "With spin–orbit coupling a gap in r²SCAN is usually too narrow, so it needn't be nearer the real one than the gap without."], "values": {"formation_energy_eV_per_atom": -1.278, "energy_above_hull_meV_per_atom": 33, "cohesive_energy_eV_per_atom": 3.89, "band_gap_eV": 3.03, "gap_is_direct": false, "least_direct_gap_eV": 3.2, "density_g_per_cm3": 7.34, "volume_Å3_per_atom": 16.81, "magnetic_order": "none", "formation_energy_with_spin_orbit_eV_per_atom": -1.218, "band_gap_with_spin_orbit_eV": 2.89, "least_direct_gap_with_spin_orbit_eV": 3.07, "dimensions_of_bonding": 3, "is_polar": true, "nearest_neighbours_Å": {"S–O": 1.48, "Hg–O": 2.01, "Pb–O": 2.29}, "neighbours": {"Pb": "6 O at 2.29 to 2.96 Å", "Hg": "2 O at 2.01 Å (180° apart) [2 more O at 2.91 Å]", "S": "4 O (2 at 1.48 and 2 at 1.49 Å)", "O1": "1 S at 1.49 Å and 1 Pb at 2.46 Å (S–O–Pb 133°)", "O2": "1 S at 1.48 Å and 2 Pb at 2.74 and 2.96 Å", "O3": "1 Hg at 2.01 Å and 3 Pb (1 at 2.29, 1 at 2.39 and 1 at 2.76 Å)"}, "shortest_distances_of_other_pairs_Å": {"Pb–Hg": 3.64, "Pb–Pb": 3.76}, "lowest_mixture_of_other_formulas": [{"formula": "Pb2O(SO4)", "space_group": "C2/m", "share_of_atoms": 0.8, "formation_energy_eV_per_atom": -1.526, "structure_is_from": "the Materials Project"}, {"formula": "HgO", "space_group": "Pnma", "share_of_atoms": 0.2, "formation_energy_eV_per_atom": -0.403, "structure_is_from": "the Materials Project"}], "energy_above_that_mixture_meV_per_atom": 23}, "structure": {"cell": {"a": 12.038, "b": 4.389, "c": 6.669, "beta": 107.47}, "sites": [["Pb", "4c", 0.2389, 0, 0.7659], ["Hg", "2a", 0, 0.9506, 0], ["S", "2b", 0, 0.5065, 0.5], ["O", "4c", 0.0617, 0.3152, 0.6845], ["O", "4c", 0.0857, 0.6968, 0.4384], ["O", "4c", 0.1737, 0.9495, 0.0533]], "relaxed_in": "r²SCAN", "before_relaxation": {"source": "a calculated one from the Alexandria database", "space_group": "C2", "cell": {"a": 12.083, "b": 4.55, "c": 6.933, "beta": 108.15}, "sites": [["Pb", "4c", 0.2351, 0, 0.77], ["Hg", "2a", 0, 0.9419, 0], ["S", "2b", 0, 0.4748, 0.5], ["O", "4c", 0.0533, 0.2864, 0.6842], ["O", "4c", 0.0924, 0.6572, 0.4593], ["O", "4c", 0.1761, 0.9422, 0.0561]]}}, "notes_on_the_results": {"notes": ["DFT reaches this structure both by itself and after a learned potential has taken the relaxation's first steps. No distortion of lower symmetry was looked for, except any that an order of spins or orbitals brings, so the crystal may be unstable against one.", "Through its 6 O, Pb shares edges with 2 Pb, and corners with 4 Pb (Pb–O–Pb 96 to 117°) and 3 S. Through its 4 O, S shares corners with 6 Pb. That count leaves out Hg.", "The formation energy is relative to fcc Pb, solid Hg, orthorhombic S₈ and O₂ molecules.", "The crystal lies 33 meV per atom above another structure of this formula, one from OQMD in space group P-1. That structure has a formation energy of −1.311 eV per atom and 16.7 Å³ per atom, and is listed with 20 atoms in its primitive cell. On its own mesh of k-points, that structure's gap is 3.2 eV in r²SCAN.", "No moments survive from a start with parallel spins.", "The band gap is indirect, from the zone-boundary point k = (0.5, 0.5, 0) to Γ. The least direct gap lies at Γ. Here k is in the reciprocal axes of the conventional cell."]}, "run_times": {"relaxation_and_ground_state": ["The learned potential PET-MAD, first guess at the structure, which DFT may not use (10 atoms): 18 s on 4 vCPUs (AMD EPYC).", "r²SCAN single point, 4 runs (10 atoms): from 10 s (36 k-points) to 41 s (240 k-points) on 4 vCPUs (Intel Xeon), summing to 84 s.", "r²SCAN relaxation, 2 runs (10 atoms, 8 steps): 24 s (36 k-points) and 29 s (72 k-points) on 4 vCPUs (Intel Xeon).", "r²SCAN single point with band energies, 2 runs (10 atoms, 72 k-points): 17 s (bands at 12 k-points) and 35 s (bands at 107 k-points) on 4 vCPUs (Intel Xeon).", "r²SCAN+SOC single point with band energies, 2 runs (10 atoms, 36 k-points): 13 s (bands at 11 k-points) and 17 s (with a search for the band edges over many further k-points) on 16 vCPUs (Intel Xeon).", "Together these used 22 vCPU-minutes."]}}